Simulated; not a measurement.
{"material": "amorphous SiO₂/largely crystalline HfO₂ with an oxide layer of 75% Ba and 25% Ca", "family": "dipole layers between amorphous silica and largely crystalline hafnia", "design": {"dopant": "Ca", "codopant": "Ba", "share": 75}, "added_cations_1e14_per_cm2": {"Ba": 5.44, "Ca": 1.81}, "method": "Learned potentials made this structure. NEP89 quenched the two films, and PET-MAD relaxed them, and then, with every mass set to 25 u, melted the middle of the stack at 5000 K, held it at 3200 K for 4.5 ps, cooled it to 1400 K in 9 ps and then to 100 K, and relaxed it. r²SCAN at 500 eV (PAW, Γ point, dipole correction) then relaxed it for up to 12 steps, towards 0.12 eV/Å. Atoms tagged 0 stayed where the potentials put them, and those tagged 2 moved as one body. The undoped stacks' and crystalline oxides' values were calculated beforehand in the DFT code, with the same PAW files. A threshold shift is the vacuum step of a blank, which is the same stack with a layer of HfO₂, less this stack's.", "check_against_measurements": "This method missed its check: for six elements, differences between mean shifts were 0.32 V off, where 0.25 was allowed and predicting no change gives 0.44. That supports a large change's direction, and not its size. The other quantities are unchecked. No measured shift was compared for Ba. No measured shift was compared for Ca.", "limits": "There is no silicon channel, gate metal or fixed charge, and the layer was put at the interface by hand. The potentials have no explicit long-range electrostatics. PET-MAD's energies favour large dipoles more than r²SCAN's do, so it probably exaggerates differences between layers. The slab's free faces can set its gap. The melt's height is fixed by an assumed volume for each oxide, which the added thickness mostly repeats.", "note": "This is one small glass. Its step scatters from glass to glass by 0.6 to 1.2 V, depending on the layer, so only the mean of many is a prediction. A state's shares are as the DFT code divides it among the atoms, and another division would give other shares.", "zero_of_the_shifts": "The blank only adds HfO₂ to HfO₂, which should shift nothing, yet its vacuum step lies 0.26 ± 0.05 V from that of the stack with no layer, for an unknown cause. So the zero of these shifts is unsure by about that much, and those from the blank were mostly more negative than the measured ones.", "threshold_shift_of_all_cells_V": {"mean": -1.33, "standard_error": 0.085, "cells": 128, "mean_from_the_stack_with_no_layer": -1.065}, "r2SCAN": {"vacuum_step_hafnia_less_silica_eV": 0.429, "slab_gap_eV": 3.168, "highest_filled_state_shares": {"O": 0.94, "Si": 0.0, "Hf": 0.05, "Ba": 0.0, "Ca": 0.0}, "lowest_empty_state_shares": {"O": 0.7, "Si": 0.23, "Hf": 0.01, "Ba": 0.04, "Ca": 0.02}, "threshold_shift_V": -1.798, "largest_force_left_eV_per_angstrom": 0.089, "dopants": {"Ba": {"effective_coordination_number": 5.17, "oxygen_bond_angstrom": 2.674, "share_of_its_oxygens_on_Si": 0.5, "share_of_its_oxygens_on_Hf": 0.54}, "Ca": {"effective_coordination_number": 4.65, "oxygen_bond_angstrom": 2.278, "share_of_its_oxygens_on_Si": 0.75, "share_of_its_oxygens_on_Hf": 0.38}}, "Si_O_Si_bridges": 41, "oxygens_on_one_Si": 14, "O_O_bonds": 0}, "structure_from_the_learned_potentials": {"cell_angstrom": [10.5, 10.5, 29.0], "elements": "O O Si O O O O Si Si O O Si O O O Si O O Si Si Si O O Si O O O Si O O Si Si O O O O O Si Si O O O Si Si O O Si O O Si O O O O O O O O O Si O Si Si O O O O Si Si O O Si Hf O O O Hf Hf O O O Hf O Hf O Hf Hf O O Hf Hf O O O O Hf O O O O Hf Hf O Hf Hf O O O O O O O O O Hf Hf Hf Hf O O O O O Hf O O Hf O O O O Hf O O O Hf Hf O O O Hf O O O O Ba O Ba O O O O Ca O Ba Ca Ba Ba Ba O", "tags": "1000101110101100011011011111001100111011010100010001010111100101000010001122121211112122222221222112121221121122111212221221111111121222112212211111111111111111", "positions_angstrom": [[8.745, 1.848, 10.735], [0.514, 7.755, 7.811], [7.578, 5.099, 5.849], [5.448, 2.96, 7.204], [0.082, 10.315, 10.812], [6.96, 9.418, 5.632], [8.158, 7.322, 11.329], [8.332, 1.018, 16.226], [3.426, 0.091, 9.22], [1.35, 4.02, 5.265], [9.434, 7.817, 14.478], [0.034, 3.964, 6.249], [0.806, 1.977, 10.241], [1.508, 1.057, 12.801], [3.249, 5.728, 5.495], [6.077, 6.374, 8.103], [7.47, 6.648, 5.276], [9.69, 6.15, 9.411], [9.926, 1.084, 9.959], [3.808, 7.034, 6.259], [5.575, 4.644, 10.356], [8.555, 0.881, 17.897], [5.039, 7.69, 5.431], [7.398, 8.722, 11.65], [2.731, 7.149, 11.847], [7.423, 9.551, 10.207], [6.166, 1.296, 10.496], [7.259, 2.399, 11.117], [6.71, 7.757, 7.536], [0.316, 5.029, 7.441], [6.321, 10.498, 9.52], [1.393, 0.778, 11.257], [4.504, 6.445, 7.633], [2.979, 3.756, 7.336], [9.464, 1.924, 15.551], [2.832, 0.223, 10.72], [9.01, 4.952, 11.868], [4.164, 3.02, 8.161], [9.359, 6.262, 11.026], [8.157, 9.506, 12.872], [4.05, 3.232, 5.012], [1.784, 6.099, 9.54], [5.555, 2.891, 5.597], [8.256, 8.862, 14.411], [9.461, 0.794, 8.443], [3.743, 1.508, 8.569], [9.966, 0.881, 6.914], [4.825, 9.755, 9.461], [0.534, 10.145, 6.601], [2.902, 4.169, 5.745], [2.411, 9.718, 8.341], [5.984, 6.122, 9.673], [6.595, 4.036, 5.085], [6.911, 3.751, 10.274], [0.008, 2.388, 6.637], [6.824, 8.04, 14.64], [5.891, 8.42, 12.052], [0.245, 6.942, 11.594], [1.727, 4.738, 12.026], [0.559, 6.25, 8.452], [9.084, 4.483, 5.684], [5.318, 8.667, 14.786], [1.488, 8.949, 7.255], [4.439, 3.894, 9.482], [8.576, 0.774, 6.104], [6.12, 1.372, 5.422], [6.996, 5.216, 7.385], [7.029, 0.372, 6.358], [1.635, 6.126, 11.234], [2.605, 8.134, 6.369], [6.599, 0.377, 7.983], [6.583, 7.89, 5.912], [4.209, 4.034, 16.329], [0.412, 10.202, 18.578], [6.493, 5.551, 23.979], [1.574, 0.303, 22.173], [4.258, 3.768, 19.768], [2.685, 9.05, 22.455], [2.658, 5.404, 15.634], [9.351, 3.801, 21.975], [5.382, 5.623, 19.712], [1.594, 5.56, 18.812], [3.787, 1.967, 15.986], [9.572, 3.805, 19.766], [4.051, 2.053, 23.944], [1.892, 8.993, 18.296], [0.099, 0.299, 23.561], [4.104, 0.303, 21.979], [9.3, 2.052, 23.935], [2.688, 2.052, 22.464], [7.935, 5.55, 22.452], [9.298, 5.555, 23.931], [6.495, 9.046, 23.98], [5.33, 8.959, 19.967], [1.242, 2.051, 23.988], [5.35, 0.297, 23.564], [4.102, 3.8, 21.98], [2.739, 9.005, 20.251], [0.106, 2.098, 19.778], [6.821, 3.798, 22.173], [4.35, 7.297, 19.965], [5.348, 7.298, 23.558], [0.237, 4.306, 18.132], [5.349, 3.799, 23.565], [7.937, 2.05, 22.457], [0.509, 7.366, 18.566], [8.26, 5.754, 20.196], [1.572, 3.801, 22.174], [5.09, 5.874, 16.522], [2.916, 5.5, 20.384], [9.349, 7.299, 21.968], [6.821, 0.299, 22.17], [0.298, 5.485, 20.364], [3.305, 0.035, 18.026], [6.887, 2.183, 18.567], [0.096, 3.8, 23.563], [4.877, 0.394, 16.589], [2.685, 5.552, 22.458], [1.241, 5.553, 23.982], [9.353, 0.304, 21.973], [8.156, 3.728, 18.347], [4.099, 7.298, 21.974], [6.494, 2.047, 23.984], [4.368, 0.33, 19.849], [2.967, 4.108, 18.142], [5.518, 2.155, 20.1], [9.457, 0.441, 19.743], [5.438, 3.496, 17.914], [2.046, 8.567, 16.288], [5.783, 0.425, 18.346], [3.046, 2.041, 20.284], [0.096, 7.3, 23.555], [8.696, 9.001, 20.196], [1.568, 7.301, 22.163], [4.052, 9.048, 23.93], [7.935, 9.049, 22.45], [3.507, 7.11, 16.251], [3.129, 7.138, 18.283], [6.819, 7.3, 22.162], [1.243, 9.047, 23.98], [9.617, 7.169, 20.031], [9.3, 9.051, 23.925], [4.05, 5.553, 23.935], [4.862, 4.048, 14.439], [8.327, 10.036, 15.513], [1.234, 2.034, 17.426], [7.112, 2.629, 12.667], [1.11, 8.699, 13.738], [4.185, 7.597, 14.296], [5.141, 10.247, 14.502], [4.987, 8.74, 16.421], [8.114, 1.983, 20.306], [4.461, 7.657, 10.703], [6.751, 1.52, 16.283], [6.961, 5.456, 13.46], [3.434, 5.461, 13.388], [10.162, 3.025, 13.168], [7.101, 5.919, 17.851], [4.6, 1.865, 13.261], [5.036, 5.11, 11.763]]}, "structure_after_r2SCAN": {"cell_angstrom": [10.5, 10.5, 29.0], "elements": "O O Si O O O O Si Si O O Si O O O Si O O Si Si Si O O Si O O O Si O O Si Si O O O O O Si Si O O O Si Si O O Si O O Si O O O O O O O O O Si O Si Si O O O O Si Si O O Si Hf O O O Hf Hf O O O Hf O Hf O Hf Hf O O Hf Hf O O O O Hf O O O O Hf Hf O Hf Hf O O O O O O O O O Hf Hf Hf Hf O O O O O Hf O O Hf O O O O Hf O O O Hf Hf O O O Hf O O O O Ba O Ba O O O O Ca O Ba Ca Ba Ba Ba O", "tags": "1000101110101100011011011111001100111011010100010001010111100101000010001122121211112122222221222112121221121122111212221221111111121222112212211111111111111111", "positions_angstrom": [[8.754, 1.845, 10.726], [0.514, 7.755, 7.811], [7.578, 5.099, 5.849], [5.448, 2.96, 7.204], [0.115, 10.292, 10.756], [6.96, 9.418, 5.632], [8.098, 7.325, 11.212], [8.57, 0.904, 16.056], [3.469, 0.061, 9.206], [1.35, 4.02, 5.265], [9.726, 7.724, 14.452], [0.034, 3.964, 6.249], [0.806, 1.977, 10.238], [1.554, 1.024, 12.764], [3.249, 5.728, 5.495], [6.077, 6.374, 8.103], [7.47, 6.648, 5.276], [9.675, 6.128, 9.378], [9.93, 1.074, 9.957], [3.808, 7.034, 6.259], [5.599, 4.66, 10.35], [8.842, 0.763, 17.703], [5.039, 7.69, 5.431], [7.572, 8.811, 11.594], [2.691, 7.123, 11.851], [7.576, 9.627, 10.136], [6.168, 1.289, 10.467], [7.262, 2.385, 11.094], [6.71, 7.757, 7.536], [0.316, 5.029, 7.441], [6.354, 10.476, 9.521], [1.41, 0.759, 11.22], [4.504, 6.445, 7.633], [2.979, 3.756, 7.336], [9.675, 1.797, 15.326], [2.861, 0.221, 10.697], [8.95, 4.953, 11.835], [4.164, 3.02, 8.161], [9.31, 6.254, 10.991], [8.518, 9.435, 12.771], [4.05, 3.232, 5.012], [1.78, 6.1, 9.522], [5.555, 2.891, 5.597], [8.531, 8.735, 14.293], [9.461, 0.794, 8.443], [3.743, 1.508, 8.569], [9.966, 0.881, 6.914], [4.864, 9.723, 9.456], [0.534, 10.145, 6.601], [2.902, 4.169, 5.745], [2.411, 9.718, 8.341], [6.008, 6.127, 9.663], [6.595, 4.036, 5.085], [6.913, 3.742, 10.261], [0.008, 2.388, 6.637], [7.099, 7.907, 14.379], [6.047, 8.804, 12.049], [0.201, 6.937, 11.543], [1.672, 4.717, 11.95], [0.559, 6.25, 8.452], [9.084, 4.483, 5.684], [5.596, 8.546, 14.534], [1.488, 8.949, 7.255], [4.454, 3.901, 9.481], [8.576, 0.774, 6.104], [6.12, 1.372, 5.422], [6.996, 5.216, 7.385], [7.029, 0.372, 6.358], [1.591, 6.133, 11.202], [2.605, 8.134, 6.369], [6.599, 0.377, 7.983], [6.583, 7.89, 5.912], [4.408, 3.855, 16.187], [0.712, 10.048, 18.413], [6.785, 5.402, 23.788], [1.866, 0.154, 21.982], [4.534, 3.621, 19.599], [2.977, 8.901, 22.264], [2.87, 5.311, 15.597], [9.643, 3.652, 21.784], [5.658, 5.489, 19.512], [1.873, 5.414, 18.603], [4.039, 1.786, 15.873], [9.857, 3.666, 19.578], [4.343, 1.904, 23.753], [2.189, 8.838, 18.131], [0.391, 0.151, 23.37], [4.396, 0.155, 21.788], [9.592, 1.904, 23.744], [2.98, 1.904, 22.273], [8.227, 5.401, 22.26], [9.59, 5.407, 23.74], [6.787, 8.897, 23.789], [5.628, 8.816, 19.788], [1.534, 1.902, 23.796], [5.642, 0.148, 23.373], [4.394, 3.651, 21.789], [3.024, 8.826, 20.056], [0.376, 1.951, 19.611], [7.112, 3.649, 21.982], [4.638, 7.165, 19.794], [5.64, 7.149, 23.367], [0.53, 4.141, 17.944], [5.641, 3.65, 23.374], [8.229, 1.901, 22.266], [0.826, 7.228, 18.378], [8.558, 5.61, 20.0], [1.863, 3.652, 21.983], [5.445, 5.639, 16.091], [3.197, 5.355, 20.178], [9.641, 7.151, 21.777], [7.113, 0.15, 21.979], [0.588, 5.345, 20.159], [3.621, -0.147, 17.852], [7.167, 2.064, 18.384], [0.388, 3.652, 23.372], [5.165, 0.231, 16.434], [2.977, 5.404, 22.267], [1.533, 5.404, 23.79], [9.645, 0.156, 21.782], [8.436, 3.603, 18.151], [4.391, 7.149, 21.783], [6.786, 1.898, 23.793], [4.682, 0.193, 19.672], [3.244, 3.942, 17.96], [5.807, 2.027, 19.919], [9.729, 0.295, 19.565], [5.715, 3.386, 17.724], [2.399, 8.442, 16.093], [6.097, 0.283, 18.171], [3.332, 1.887, 20.064], [0.388, 7.151, 23.364], [8.991, 8.852, 20.004], [1.86, 7.152, 21.972], [4.343, 8.9, 23.739], [8.227, 8.9, 22.259], [3.845, 6.987, 16.074], [3.474, 6.987, 18.07], [7.111, 7.151, 21.971], [1.535, 8.898, 23.789], [9.908, 7.026, 19.844], [9.592, 8.902, 23.734], [4.342, 5.404, 23.744], [4.752, 3.796, 14.193], [8.509, 9.896, 15.408], [1.553, 1.854, 17.337], [7.086, 2.587, 12.641], [1.323, 8.704, 13.702], [4.471, 7.461, 14.033], [5.369, 10.135, 14.363], [5.328, 8.553, 16.194], [8.391, 1.833, 20.106], [4.65, 7.547, 11.077], [7.007, 1.446, 16.113], [6.91, 5.133, 13.646], [3.382, 5.303, 13.319], [10.228, 3.056, 13.088], [7.342, 5.765, 17.684], [4.582, 1.609, 13.084], [5.073, 5.217, 11.736]]}, "run_times": ["melt and quench of 2 cells with the learned potential PET-MAD, 64 runs (160 atoms): 2,040 to 4,809 s each on 4 vCPUs (AMD EPYC, Intel Xeon).", "r²SCAN relaxation, 128 runs (160 atoms): 93 to 1,182 s each on 16 vCPUs (AMD EPYC, Intel Xeon).", "HSE06 single point, 4 runs (160 atoms): 399 to 710 s each on 16 vCPUs (AMD EPYC, Intel Xeon)."]}